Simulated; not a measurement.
{"what": "The least recoil energy that knocks GeO off a surface, as in sputtering and in the ion step of plasma atomic layer etching", "surface": "Si₀.₅Ge₀.₅(100)-(2×1), with one H on each dimer atom, then modified (added O: 24 in the cell, or 19.6 per nm²)", "kick": "It's given to the group GeO, led by its Ge, with ligands that it shared with its neighbours, along the outward normal. All its atoms get the same velocity, whereas a real collision usually hits one. Of a recoil of the Ge alone, only 82% would be the motion of the group as a whole, so its threshold could be quite different.", "series": "Other records change the material, its ending, the modifier, its coverage, the kicked atoms or the angle.", "method": "Born–Oppenheimer molecular dynamics in plane-wave PAW DFT, with r²SCAN in VASP, a cutoff of 400 eV and no dipole correction. It has a shifted 2×2 mesh, Gaussian smearing of 0.08 eV, whose free energy it follows, and the PAW files Ge, H, O and Si.", "search": "The kicked atoms are given one common velocity, and the rest start still, at 0 K. Velocity Verlet moves them on VASP's forces, with no thermostat and a time step that keeps each move under about 0.1 Å. As bonds stretch, the electrons are solved again from spin-polarised starts, and a lower state is taken. A trial near the threshold then goes back to about where that state became the lower. The energy that it still gains is added to the outward motion of the kicked atoms and their ligands. A trial ends once the leading atom has turned back, or has come clear, with whatever it carries, by 2.5 Å more than the covalent radii's sum and at least 4 Å, or by 0.8 Å less once it's over the whole slab and pulled by under 0.2 eV/Å. One that does neither in 1.6 ps or 700 steps, or that nears the slab's next image, counts as not leaving. One that is clear counts as leaving if it has energy to spare. That is its kinetic energy along the normal, less the binding that remains and the numerical drift of the total energy, of which a hot molecule, or one with atoms that weren't kicked, is charged only its rise's share. The binding comes from the slab and the fragment calculated apart, each neutral and as it stands. Kicks are tried until one that takes it off and one that doesn't lie within 6%. That assumes that a stronger kick never does less, which can fail where the atom runs into others or can take them with it.", "limits": "This is one site and one direction, and counts only the first flight. What leaves is taken to be neutral, and the electrons stay in their lowest state that was found. Their total spin is free to change, which a real flight may be too quick for, and would then cost more. There are no vibrations, which would spread the threshold, and no spin–orbit coupling, which would lower it for a heavy open-shell atom. It isn't the ion energy at which sputtering begins, since an ion passes on only part of its energy, and that has to be turned outwards.", "check_against_measurements": "Three thresholds in r²SCAN were checked against electron-beam damage. A threshold's largest part is the energy to free an atom, which was checked by 24 elements' cohesive energies, without zero-point or spin–orbit terms. In r²SCAN those are a mean of 0.36 eV (6%) off, and the differences between elements 0.51 eV (25%), of which 94% have the right sign. The three thresholds meet the marks that were set beforehand, and those differences miss theirs, of 20%. Neither check has a surface of this sort, so it's unchecked.", "slab": "Ge₂₈H₂₄O₂₄Si₂₈, over 122 Å². The slab was cut from the bulk crystal, with 7 atomic layers and an H-capped back. The lowest 2 layers and their H are held. Of the surface before its modification: The alloy is one random arrangement, with each layer half Ge and every dimer Si–Ge, whereas Ge gathers at a real face. The modified layer is the lowest, in r²SCAN+rVV10 in our DFT code, of those that learned potentials proposed after 10,544 trial structures. A plasma leaves a layer that is less ordered, and often thicker. Its lattice is r²SCAN+rVV10's, from our DFT code. Its free atoms were relaxed in r²SCAN in VASP, to a largest force of 0.03 eV/Å.", "threshold_in_r²SCAN": {"no_threshold": "The search was stopped unfinished, for want of computing time. A kick of 11.95 eV didn't take the Ge off."}, "the_kicked_atoms": {"about": "In r²SCAN, before the kick. Bonds are judged by distance, up to 1.25 times the covalent radii's sum, but none is counted between a compound's cations, and only one for an H on a non-metal. Bader's charges scatter by about 0.1 e between like atoms, and divide a bond between the host's own atoms unreliably.", "kicked_mass_Da": 88.6, "depth_of_the_Ge_under_the_highest_atom_Å": 3.87, "bonds_to_the_rest_Å": {"Ge–Ge": [2.6, 2.67], "Ge–O": [2.14], "O–Si": [1.63]}, "bonds_within_the_group_Å": {"Ge–O": [1.81]}, "in_the_way": "Going straight, a kicked O would pass 1.39 Å from Si 47. They're 1.63 Å apart at rest, and their covalent radii sum to 1.77. So it probably has to squeeze past, and the threshold may not be a measure of its bonds alone.", "Bader_charges_e": {"the_kicked_Ge": 0.98, "the_whole_group": -0.45, "mean_of_the_atoms_that_hold_it": {"Ge": 0.54, "O": -1.6, "Si": 3.08}}, "the_slab's_gap_on_these_k_points_eV": 1.46}, "frozen_removal_energy": {"about": "The energy to take the kicked atoms far away with every atom frozen, theirs and the slab's, as single points on the r²SCAN structure. The slab and the free atoms are each neutral, and each the lowest that a few starting spins led to. The other methods start from r²SCAN's electronic states, and only rVV10 has long-range dispersion. Nothing relaxes, so it's more than a desorption energy.", "eV": {"r²SCAN": 6.61, "r²SCAN+rVV10": 6.9, "PBEsol": 6.58, "RPBE": 5.01, "HSE06": 6.59}, "the_methods": "agree that it costs energy", "spread_eV": 1.89, "spread_%_of_r²SCAN's": 28.6, "moments_in_r²SCAN_μB": {"free GeO": 0, "the slab that is left": 0.0}}, "trials_in_r²SCAN": [{"kick_eV": 9.557, "outcome": "the Ge turned back", "after_fs": 362, "steps_calculated": 254, "highest_rise_of_the_group's_centre_Å": 6.17, "gained_by_changes_of_spin_state_eV": 0.04, "drift_of_the_total_energy_%_of_the_kick": 3.2}, {"kick_eV": 11.95, "outcome": "the Ge turned back", "after_fs": 319, "steps_calculated": 214, "highest_rise_of_the_group's_centre_Å": 7.31, "gained_by_changes_of_spin_state_eV": 0.01, "drift_of_the_total_energy_%_of_the_kick": 0.6}], "tests_of_the_method": {"The frozen removal energy in r²SCAN on a Γ-centred 3×3 mesh": {"eV": 6.61, "difference_eV": 0.0, "difference_%": 0.0}}, "structure": {"about": "In Å, with atoms counted from 0.", "cell": [[11.067, 0.0, 0.0], [0.0, 11.067, 0.0], [0.0, 0.0, 27.0]], "symbols": ["Si", "Si", "Ge", "Si", "Ge", "Si", "Ge", "Ge", "Ge", "Si", "Ge", "Si", "Si", "Si", "Ge", "Ge", "H", "H", "H", "H", "H", "H", "H", "H", "H", "H", "H", "H", "H", "H", "H", "H", "Si", "Ge", "Ge", "Si", "Si", "Si", "Si", "Ge", "Ge", "Ge", "Ge", "Ge", "Ge", "Si", "Ge", "Si", "Ge", "H", "H", "H", "O", "H", "O", "O", "O", "O", "H", "O", "O", "Si", "Si", "Si", "Si", "Si", "Si", "Ge", "H", "H", "O", "O", "O", "O", "O", "O", "O", "H", "O", "O", "Ge", "Si", "Ge", "Ge", "Si", "Ge", "Si", "Si", "Si", "Si", "Si", "Ge", "Ge", "O", "O", "O", "O", "O", "O", "O", "Ge", "Ge", "Ge", "O"], "positions": [[8.3, 5.533, 2.959], [0.0, 8.3, 2.959], [8.3, 0.0, 2.959], [0.0, 2.767, 2.959], [2.767, 5.533, 2.959], [5.533, 8.3, 2.959], [2.767, 0.0, 2.959], [5.533, 2.767, 2.959], [9.683, 4.15, 4.343], [1.383, 6.917, 4.343], [9.683, 9.683, 4.343], [1.383, 1.383, 4.343], [4.15, 4.15, 4.343], [6.917, 6.917, 4.343], [4.15, 9.683, 4.343], [6.917, 1.383, 4.343], [7.483, 4.721, 2.046], [9.133, 6.326, 2.044], [0.831, 9.102, 2.049], [10.237, 7.505, 2.044], [7.467, 10.225, 2.018], [9.121, 0.841, 2.006], [10.257, 1.954, 2.036], [0.807, 3.582, 2.037], [3.584, 6.371, 2.0], [1.93, 4.685, 2.029], [6.342, 9.119, 2.042], [4.724, 7.488, 2.036], [1.928, 10.234, 2.017], [3.598, 0.842, 2.015], [6.372, 3.599, 2.017], [4.704, 1.916, 2.021], [0.074, 5.563, 5.686], [2.729, 8.3, 5.792], [11.039, 0.018, 5.704], [2.812, 2.725, 5.719], [5.58, 11.035, 5.711], [1.557, 4.265, 6.998], [1.26, 9.669, 7.091], [4.17, 1.208, 7.137], [6.95, 9.687, 7.139], [2.685, 5.567, 8.699], [11.141, 8.279, 8.64], [8.358, 11.056, 8.655], [1.329, 6.886, 10.314], [9.993, 9.908, 10.017], [8.854, 9.364, 12.041], [10.773, 7.373, 13.666], [2.528, 8.771, 13.241], [9.633, 2.164, 12.265], [3.384, 8.878, 14.485], [7.344, 6.069, 13.932], [0.044, 10.871, 10.774], [-0.26, 11.782, 13.13], [1.921, 12.317, 9.108], [5.267, 9.202, 9.868], [1.332, 7.482, 13.437], [0.66, 3.237, 10.048], [10.538, 7.108, 15.092], [3.57, 8.548, 11.804], [10.046, 8.756, 13.242], [2.571, 11.008, 8.399], [4.002, 9.691, 10.741], [1.977, 2.303, 10.338], [6.763, 5.099, 13.0], [5.366, 0.826, 12.392], [0.759, 11.366, 12.167], [4.091, 3.818, 12.513], [8.139, 10.464, 12.815], [2.753, 3.997, 13.244], [2.866, 9.95, 9.617], [7.671, 3.761, 12.876], [4.691, 2.182, 12.915], [4.315, 11.099, 11.437], [6.728, 1.022, 11.546], [1.7, 12.643, 11.76], [5.623, -0.17, 13.659], [5.983, 0.209, 14.466], [1.681, 10.267, 12.877], [5.235, 4.822, 13.453], [5.484, 5.566, 5.766], [8.271, 8.317, 5.678], [8.236, 2.79, 5.811], [4.145, 6.978, 7.324], [6.671, 4.047, 7.166], [9.779, 7.073, 6.994], [9.546, 1.243, 7.065], [5.712, 8.307, 8.582], [8.868, 5.645, 8.554], [0.092, 3.413, 8.523], [7.406, 6.902, 10.728], [10.422, 5.339, 11.221], [8.846, 3.292, 11.563], [6.753, 7.279, 9.303], [9.958, 4.474, 8.736], [-0.568, 2.009, 8.145], [10.134, 6.136, 12.819], [8.847, 6.287, 10.125], [7.457, 4.919, 8.32], [7.625, 8.08, 11.769], [5.451, 2.647, 8.664], [3.817, 3.813, 10.069], [7.35, 1.817, 10.033], [6.64, 5.713, 11.466]], "held_atoms": [0, 1, 2, 3, 4, 5, 6, 7, 8, 9, 10, 11, 12, 13, 14, 15, 16, 17, 18, 19, 20, 21, 22, 23, 24, 25, 26, 27, 28, 29, 30, 31], "kicked_atoms": [91, 96], "direction_of_the_kick": [0, 0, 1], "moves_of_over_0.2_Å_by_the_end_of_the_trial_at_11.95_eV": {"Si 38": [0.19, 0.03, 0.14], "Ge 40": [-0.11, 0.0, 0.26], "Ge 42": [0.21, 0.06, 0.17], "Ge 43": [0.14, -0.25, 0.22], "Ge 44": [-0.33, -0.41, -0.02], "Si 45": [0.03, -0.41, 0.4], "Ge 46": [0.57, -1.09, 0.73], "Si 47": [0.02, 0.27, 1.61], "Ge 48": [-0.49, -0.14, 0.07], "H 49": [-1.07, -0.73, 0.41], "H 50": [-0.03, 0.02, -0.48], "H 51": [-0.28, -0.22, 0.16], "O 52": [-0.51, -0.08, 0.45], "H 53": [-0.13, 0.26, 0.29], "O 54": [-0.41, 0.03, -0.09], "O 55": [-0.65, -0.67, 0.14], "O 56": [-0.28, -0.06, 0.79], "O 57": [-0.07, 0.02, 0.25], "H 58": [0.13, 2.0, 0.57], "O 59": [-1.15, -0.2, -0.31], "O 60": [-0.43, -1.63, 1.03], "Si 61": [0.05, 0.25, 0.07], "Si 62": [-0.42, -0.29, 0.11], "Si 63": [-0.2, -0.13, 0.06], "Si 64": [-0.27, -0.13, 0.08], "Si 65": [-0.16, -0.46, 0.14], "Si 66": [-0.3, 0.02, 0.28], "Ge 67": [-0.11, -0.28, -0.09], "H 68": [1.33, -0.91, 0.84], "H 69": [-0.13, -0.43, -0.1], "O 70": [0.34, 0.63, 0.19], "O 71": [-0.46, -0.22, 0.04], "O 72": [-0.22, -0.38, -0.17], "O 73": [-0.19, -0.9, 0.72], "O 74": [-0.44, -0.74, -0.22], "O 75": [-0.14, -0.25, 0.01], "O 76": [0.17, 0.05, 0.32], "H 77": [0.07, 0.39, 0.1], "O 78": [-0.44, -0.1, 0.27], "O 79": [-0.28, -0.22, 0.04], "Si 84": [0.22, 0.04, 0.04], "Ge 85": [0.03, 0.19, 0.21], "Si 86": [0.0, -0.01, 0.22], "Si 87": [-0.06, -0.18, 0.27], "Si 88": [0.19, 0.17, 0.28], "Si 89": [0.0, 0.13, 0.23], "Si 90": [0.06, -0.06, 0.28], "Ge 91": [0.78, 2.34, 7.91], "Ge 92": [-0.54, -0.62, 0.18], "O 93": [0.15, 0.22, 0.3], "O 94": [0.45, 0.48, 0.34], "O 95": [-0.38, 0.37, 0.19], "O 96": [0.78, 0.87, 4.04], "O 97": [-0.03, -0.09, 0.29], "O 98": [0.38, -0.03, -0.01], "O 99": [0.13, -0.15, 0.43], "Ge 101": [-0.14, -0.14, -0.06], "Ge 102": [-0.3, -0.48, -0.01], "O 103": [-0.17, 0.04, 0.15]}}, "run_times": ["r²SCAN relaxation in VASP (104 atoms): 1,982 s on 32 vCPUs (AMD EPYC).", "single point in VASP (r²SCAN), 4 runs (102 to 104 atoms): 158 to 871 s each on 32 vCPUs (AMD EPYC, Intel Xeon).", "single points of a free atom or molecule in VASP, in several spin states (r²SCAN) (2 atoms): 152 s on 16 vCPUs (AMD EPYC).", "a leg of a r²SCAN trajectory in VASP, 22 runs (104 atoms): 3,893 to 7,873 s each on 32 vCPUs (AMD EPYC, Intel Xeon).", "single points in VASP (r²SCAN, r²SCAN+rVV10, PBEsol, RPBE), 2 runs (102 to 104 atoms): 266 to 488 s each on 32 vCPUs (AMD EPYC, Intel Xeon).", "single points of a free atom or molecule in VASP, in several spin states (r²SCAN, r²SCAN+rVV10, PBEsol, RPBE) (2 atoms): 122 s on 16 vCPUs (AMD EPYC).", "r²SCAN single point in VASP, with Bader's charges by critic2 (104 atoms): 145 s on 32 vCPUs (AMD EPYC).", "single points in VASP (r²SCAN, HSE06), 2 runs (102 to 104 atoms): 1,777 to 2,453 s each on 32 vCPUs (AMD EPYC).", "single points of a free atom or molecule in VASP, in several spin states (r²SCAN, HSE06) (2 atoms): 129 s on 16 vCPUs (AMD EPYC)."]}